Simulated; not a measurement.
{"formula": "Li4Ni3Cr3Te2O16", "space_group": "Cm", "property": "Bader charges", "method": {"name": "r²SCAN+U (U = 2.4 eV on Ni and 1 eV on Cr), with Bader's analysis of the density", "program": "our DFT code", "known_error": "In our tests on over 100 crystals, our DFT code's and VASP's mean charges of an element differed by 0.01 e in the median, and by about 0.3 e at most, in perchlorates, where our DFT code's match a calculation with all the electrons."}, "notes": ["Sites are numbered by element in the order of the structure's list, and are given only where an element's atoms differ by 0.05 e or more.", "A Bader charge is not an oxidation state: in a salt it's usually smaller, and in an alloy it also counts how the atoms share the space.", "Our own script averages the atoms' charges, and gives any maximum of the density on a bond between two like atoms of a non-metal or metalloid to those atoms.", "Electrons between the atoms, as in an electride, count as an atom's unless the density has a maximum there.", "The values leave out spin–orbit coupling.", "The remaining notes are on the crystal's structure and ground state.", "r²SCAN+U can choose the wrong magnetic order, or give one to a crystal that really has none."], "caution": "The crystal's structure or ground state is in some doubt; see the notes after the results.", "values": {"mean_charges_e": {"Li": 0.9, "Ni": 1.35, "Cr": 1.9, "Te": 3.36, "O": -1.25}, "charges_of_unlike_sites_e": {"O1": -1.26, "O2": -1.24, "O3": -1.24, "O4": -1.25, "O5": -1.2, "O6": -1.28, "O7": -1.27, "O8": -1.22, "O9": -1.28, "O10": -1.25, "O11": -1.25, "O12": -1.27}, "mean_basin_volumes_Å3": {"Li": 3.0, "Ni": 8.5, "Cr": 7.6, "Te": 8.9, "O": 12.8}}, "structure": {"cell": {"a": 10.144, "b": 5.852, "c": 9.523, "beta": 90.85}, "sites": [["Li", "2a", 0, 0, 0], ["Li", "2a", 0.0029, 0, 0.5049], ["Li", "2a", 0.3352, 0, 0.5811], ["Li", "2a", 0.6672, 0, 0.0795], ["Ni", "2a", 0.1689, 0, 0.2776], ["Ni", "4b", 0.0833, 0.256, 0.7778], ["Cr", "2a", 0.8269, 0, 0.7756], ["Cr", "4b", 0.4125, 0.2452, 0.2768], ["Te", "2a", 0.3291, 0, 0.0046], ["Te", "2a", 0.6636, 0, 0.5064], ["O", "2a", 0.1665, 0, 0.9026], ["O", "2a", 0.3381, 0, 0.3804], ["O", "2a", 0.4795, 0, 0.146], ["O", "2a", 0.5187, 0, 0.637], ["O", "2a", 0.6714, 0, 0.8798], ["O", "2a", 0.8279, 0, 0.3944], ["O", "2a", 0.9938, 0, 0.1867], ["O", "2a", 0.9937, 0, 0.6908], ["O", "4b", 0.0821, 0.2557, 0.3992], ["O", "4b", 0.2455, 0.2814, 0.6379], ["O", "4b", 0.2621, 0.2256, 0.1405], ["O", "4b", 0.4102, 0.2439, 0.8996]], "relaxed_in": "r²SCAN+U (U = 2.4 eV on Ni and 1 eV on Cr)", "starting_structure": "a calculated one from the Materials Project"}, "ground_state": {"method": "r²SCAN+U", "program": "our DFT code", "energy_above_hull_meV_per_atom": 19, "magnetic_order": "ferrimagnetic", "kind_of_order_is_decided_in_this_method": false}, "notes_on_the_results": {"notes": ["The remaining notes are on the crystal's structure and ground state.", "The magnetic order is undecided, since the lowest states are too close to rank with confidence.", "The ground state's Fermi level lies about 0.5 eV below a gap of about 1.1 eV, with 1 hole between them for every 28 atoms.", "The crystal comes out as a metal with its U, which suits insulators: a U favours moments, and an order of charges or orbitals that would open a gap can be missed."]}, "run_times": {"this_property": ["Our DFT code, r²SCAN+U single point with Bader charges (28 atoms, 320 k-points, spin-polarised): 5.1 min on 16 vCPUs (Intel Xeon)."]}}